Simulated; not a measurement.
{"material": "amorphous Si₄₀Ge₂₈W₂₄Ti₈ oxide", "family": "optical oxide films and glasses", "design": {"base": "Si", "second": "Ge", "second_percent": 28, "third": "Ti", "third_percent": 8, "fourth": "W", "fourth_percent": 24}, "nominal_atomic_percent": {"Ge": 8.64, "O": 69.14, "Si": 12.35, "Ti": 2.47, "W": 7.41}, "method": "One cell of this glass, which learned potentials quenched from the melt and DFT then relaxed. One cell's values scatter about the glass's. Springs kept the hot anions from pairing. So fast a quench leaves more disorder than a real glass has, and the composition may really crystallise or unmix. VASP then calculated the cells in r²SCAN+rVV10 at one k-point, without spin. A cell counts as relaxed if no force is over 0.15 eV/Å. A learned potential proposes how the ions follow a strain or a field, and directions in which it slides are pinned. That can leave one cell's modulus a fifth too high. The moduli are Voigt's averages, an upper bound. Neighbours are counted within 1.32 times the cation's usual distance to its three nearest anions, and their means are over the cations. The mean bond length averages each kind of bond's median. The formation energy is from the elements' crystals and molecules, whose runs had their own cutoff and k-meshes, with no correction. The electrons' responses are plain r²SCAN's. The spectrum is of independent electrons on a finer mesh, with the empty bands raised by HSE06's shift. Tauc's line is fitted where α is 30,000 to 200,000 per cm, and no gap is given where it ends well below the cells' lowest transitions. The index is at 633 nm, from ε∞ in a finite field, with that spectrum's dispersion.", "check_against_measurements": {"summary": "Against measurements on dense films and bulk glasses of oxides and oxynitrides, this method's mean error, and its root-mean-square error in a change, were: density 1% low and 5% (45 cases); Young's modulus 18% low and 21% (29 cases); index 1% high and 3% (34 cases); dielectric constant κ 3% low and 37% (76 cases); Tauc gap 13% low and 23% (31 cases, and 1 with no value). Over amorphous materials of all sorts, they were 1% high and 2% for 50 bond lengths, and 1% high and 13% for 53 coordination numbers. No formation energy or thermal conductivity was compared.", "properties": {"density": {"bar": "met", "least_change_taken_as_resolved": "12%"}, "Young's modulus": {"bar": "missed, with an error in a change of 21% (23% among films), against a bar of 11% and 64% for predicting no change", "least_change_taken_as_resolved": "26%"}, "refractive index": {"bar": "missed, with an error in a change of 4.1% among films, against a bar of 3.5% and 19% for predicting no change", "least_change_taken_as_resolved": "7%"}, "dielectric constant κ": {"bar": "missed, with an error in a change of 37% (45% among films), against a bar of 15% and 90% for predicting no change", "least_change_taken_as_resolved": "57%"}, "Tauc gap": {"bar": "missed, with an error in a change of 23%, against a bar of 9% and 39% for predicting no change", "least_change_taken_as_resolved": "26%"}, "mean bond length": {"bar": "missed, with an error in a change of 2.7% among films, against a bar of 2% and 22% for predicting no change", "least_change_taken_as_resolved": "4%"}, "mean coordination number": {"bar": "missed, with an error in a change of 13% (15% among films), against a bar of 10% and 69% for predicting no change", "least_change_taken_as_resolved": "17%"}}}, "atoms_in_the_cell": {"Ge": 9, "O": 69, "Si": 12, "Ti": 3, "W": 7}, "density_g_per_cm3": 3.656, "youngs_modulus_gpa": 38.952, "mean_coordination": 4.355, "mean_bond_length_angstrom": 1.747, "formation_energy_ev_per_atom": -2.424, "bulk_modulus_gpa": 24.504, "shear_modulus_gpa": 15.769, "failures": [], "structure_from_the_learned_potential": {"cubic_cell_side_angstrom": 11.812, "positions_angstrom": {"Ge": [[3.251, 11.223, 3.009], [8.165, 3.533, 6.514], [10.111, 8.466, 8.839], [7.019, 9.028, 9.6], [1.459, 6.943, 10.897], [0.595, 3.885, 8.022], [7.882, 11.783, 10.482], [4.114, 6.455, 0.446], [6.493, 4.75, 8.877]], "O": [[3.197, 6.166, 7.257], [6.611, 10.605, 10.228], [11.685, 10.981, 0.434], [11.227, 4.425, 9.182], [0.498, 4.493, 6.415], [10.821, 6.393, 5.478], [11.115, 0.176, 9.905], [6.985, 4.33, 5.548], [10.916, 8.483, 7.302], [11.603, 9.697, 3.107], [7.542, 5.489, 10.025], [9.221, 4.469, 2.404], [1.837, 0.564, 9.497], [11.291, 1.419, 2.87], [4.993, 3.837, 9.187], [6.484, 1.241, 1.995], [11.665, 6.208, 11.333], [5.482, 5.848, 7.88], [9.706, 4.296, 6.405], [1.596, 11.688, 2.82], [7.851, 10.039, 3.786], [3.097, 9.199, 8.238], [4.047, 3.549, 6.516], [7.474, 1.355, 11.414], [11.083, 3.96, 4.126], [5.663, 10.095, 5.158], [7.835, 6.09, 0.81], [8.538, 1.848, 6.267], [3.523, 10.515, 10.576], [4.737, 5.378, 4.546], [7.586, 3.627, 8.142], [9.897, 8.737, 4.896], [3.702, 7.144, 9.617], [4.298, 11.741, 8.207], [5.811, 8.501, 8.442], [0.111, 6.993, 2.71], [0.932, 6.602, 9.189], [6.822, 5.168, 3.073], [9.29, 8.42, 1.993], [5.479, 5.83, 11.397], [2.056, 8.842, 1.94], [0.678, 8.376, 5.179], [1.732, 8.614, 11.173], [8.316, 0.549, 8.892], [4.259, 0.737, 3.513], [2.223, 3.943, 8.639], [4.204, 8.233, 6.172], [11.553, 3.565, 1.246], [10.011, 6.786, 9.283], [4.348, 8.189, 0.415], [9.181, 10.92, 11.278], [10.632, 11.769, 7.305], [2.587, 6.922, 3.871], [5.615, 2.919, 3.827], [6.708, 0.574, 4.471], [4.253, 5.904, 2.081], [3.243, 9.916, 4.231], [1.333, 10.985, 7.607], [3.812, 10.764, 1.442], [8.518, 9.157, 8.686], [7.168, 3.575, 0.977], [0.321, 2.139, 7.818], [9.102, 2.012, 1.673], [7.908, 10.914, 6.271], [10.993, 9.403, 10.044], [2.57, 5.869, 11.725], [7.164, 7.944, 10.938], [9.805, 11.196, 2.462], [4.956, 7.936, 3.712]], "Si": [[7.587, 2.011, 1.086], [5.741, 1.362, 3.433], [10.752, 10.743, 10.958], [10.963, 4.788, 5.515], [7.003, 6.374, 11.282], [11.03, 7.973, 5.764], [7.03, 10.867, 4.904], [7.776, 4.832, 1.822], [4.507, 9.042, 4.824], [11.324, 5.958, 9.761], [4.146, 6.529, 3.561], [6.015, 4.416, 4.252]], "Ti": [[11.702, 11.455, 2.248], [8.807, 0.341, 7.194], [3.103, 9.448, 0.373]], "W": [[4.182, 7.682, 8.029], [0.277, 0.421, 8.374], [2.989, 10.945, 8.93], [1.205, 8.105, 3.355], [10.536, 3.058, 2.491], [3.821, 4.532, 7.867], [9.573, 9.553, 3.213]]}}, "structure_relaxed_by_dft": {"cubic_cell_side_angstrom": 11.698, "positions_angstrom": {"Ge": [[3.218, 11.103, 2.964], [8.125, 3.485, 6.522], [9.956, 8.435, 8.734], [6.906, 9.0, 9.553], [1.597, 6.87, 10.532], [0.596, 3.887, 7.994], [7.768, 0.066, 10.369], [4.056, 6.341, 0.454], [6.503, 4.659, 8.937]], "O": [[3.224, 5.968, 7.134], [6.485, 10.583, 10.157], [11.577, 10.905, 0.443], [11.052, 4.365, 9.118], [0.583, 4.477, 6.373], [10.709, 6.335, 5.486], [11.047, 0.228, 9.807], [6.867, 4.319, 5.677], [10.747, 8.503, 7.194], [11.469, 9.587, 3.028], [7.571, 5.424, 10.062], [9.15, 4.498, 2.447], [1.911, 0.597, 9.338], [11.201, 1.455, 2.857], [5.022, 3.691, 9.194], [6.425, 1.256, 1.955], [11.641, 6.267, 11.126], [5.442, 5.748, 7.948], [9.69, 4.181, 6.359], [1.566, 11.589, 2.862], [7.682, 9.824, 3.636], [3.001, 9.032, 8.134], [4.025, 3.331, 6.574], [7.371, 1.492, 11.25], [11.067, 3.958, 4.07], [5.597, 9.953, 5.162], [7.68, 6.158, 0.956], [8.418, 1.808, 6.152], [3.599, 10.415, 10.407], [4.617, 5.271, 4.578], [7.633, 3.583, 8.179], [9.759, 8.598, 4.755], [3.398, 6.949, 9.493], [4.319, 11.55, 7.964], [5.648, 8.372, 8.498], [0.04, 6.887, 2.694], [0.862, 6.49, 8.884], [6.781, 5.174, 3.216], [9.236, 8.381, 1.769], [5.428, 5.811, 11.226], [1.996, 8.743, 1.845], [0.665, 8.328, 5.109], [1.75, 8.567, 10.906], [8.231, 0.563, 8.762], [4.228, 0.715, 3.5], [2.212, 3.901, 8.688], [4.16, 8.073, 6.123], [11.463, 3.588, 1.171], [9.842, 6.748, 9.149], [4.293, 8.085, 0.424], [9.067, 10.916, 11.186], [10.55, 11.673, 7.188], [2.533, 6.837, 3.799], [5.626, 2.871, 3.877], [6.686, 0.502, 4.397], [4.249, 5.753, 2.072], [3.199, 9.761, 4.162], [1.329, 10.823, 7.522], [3.744, 10.694, 1.374], [8.361, 9.142, 8.58], [7.054, 3.641, 1.053], [0.367, 2.142, 7.699], [9.028, 2.067, 1.617], [7.92, 10.71, 6.136], [10.844, 9.359, 9.94], [2.51, 5.788, 11.613], [7.138, 7.93, 10.883], [9.674, 11.141, 2.498], [4.931, 7.791, 3.686]], "Si": [[7.499, 2.08, 1.065], [5.713, 1.334, 3.409], [10.632, 10.694, 10.856], [10.927, 4.744, 5.479], [6.958, 6.368, 11.245], [10.9, 7.922, 5.691], [6.975, 10.679, 4.818], [7.684, 4.87, 1.923], [4.459, 8.906, 4.771], [11.171, 5.933, 9.621], [4.084, 6.401, 3.539], [5.949, 4.371, 4.341]], "Ti": [[11.572, 11.385, 2.25], [8.729, 0.306, 7.072], [3.052, 9.344, 0.304]], "W": [[4.084, 7.533, 7.943], [0.305, 0.423, 8.262], [3.007, 10.832, 8.777], [1.148, 8.024, 3.281], [10.466, 3.093, 2.445], [3.827, 4.381, 7.891], [9.442, 9.431, 3.088]]}}, "run_times": ["melt and quench on the learned potential PET-MAD-S 1.6 (with VASP's single points, to correct its pressure), 6 runs (100 to 104 atoms): 6,180 to 7,899 s each on 4 vCPUs (AMD EPYC).", "r²SCAN+rVV10 relaxation in VASP, 6 runs (100 to 104 atoms): 1,806 to 7,123 s each on 16 vCPUs (AMD EPYC).", "r²SCAN response to a field in VASP, 4 runs (100 to 104 atoms): 3,774 to 4,226 s each on 16 vCPUs (AMD EPYC).", "r²SCAN response to a field in VASP (again, by damped steps, as the Born charges had missed their sum rule), 3 runs (100 to 101 atoms): 2,995 to 5,984 s each on 16 vCPUs (AMD EPYC, Intel Xeon).", "r²SCAN+rVV10 force constants in VASP, 4 runs (100 to 104 atoms): 1,313 to 2,033 s each on 16 vCPUs (AMD EPYC, Intel Xeon).", "r²SCAN+rVV10 elastic constants in VASP, 6 runs (100 to 104 atoms): 2,608 to 3,882 s each on 16 vCPUs (AMD EPYC, Intel Xeon).", "HSE06 levels in VASP, 4 runs (100 to 104 atoms): 264 to 497 s each on 16 vCPUs (AMD EPYC, Intel Xeon).", "r²SCAN optical spectrum in VASP, 4 runs (100 to 104 atoms): 815 to 1,270 s each on 16 vCPUs (AMD EPYC, Intel Xeon)."]}